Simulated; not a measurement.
{"formula": "Cu4OF5", "space_group": "P2/c", "property": "Bader charges", "method": {"name": "r²SCAN+U (U = 3 eV on Cu), with Bader's analysis of the density", "program": "our DFT code", "known_error": "In our tests on over 100 crystals, our DFT code's and VASP's mean charges of an element differed by 0.01 e in the median, and by about 0.3 e at most, in perchlorates, where our DFT code's match a calculation with all the electrons."}, "notes": ["Sites are numbered by element in the order of the structure's list, and are given only where an element's atoms differ by 0.05 e or more.", "A Bader charge is not an oxidation state: in a salt it's usually smaller, and in an alloy it also counts how the atoms share the space.", "Our own script averages the atoms' charges, and gives any maximum of the density on a bond between two like atoms of a non-metal or metalloid to those atoms.", "The remaining notes are on the crystal's structure and ground state.", "In our tests on five chlorides and bromides, the gap in r²SCAN with a U was up to 1.5 eV too narrow. We have tested no fluoride, whose gap may be several eV too narrow.", "r²SCAN+U can choose the wrong magnetic order, or give one to a crystal that really has none.", "With a U, an order of the d orbitals can distort a crystal far more than it really does."], "caution": "The crystal's structure or ground state is in some doubt; see the notes after the results.", "values": {"mean_charges_e": {"Cu": 1.21, "O": -1.1, "F": -0.75}, "charges_of_unlike_sites_e": {"Cu1": 1.14, "Cu2": 1.28}, "mean_basin_volumes_Å3": {"Cu": 10.5, "O": 11.4, "F": 12.4}}, "structure": {"cell": {"a": 6.716, "b": 5.046, "c": 8.846, "beta": 129.71}, "sites": [["Cu", "4g", 0.2308, 0.0497, 0.4553], ["Cu", "4g", 0.2343, 0.4896, 0.2382], ["O", "2e", 0, 0.3009, 0.25], ["F", "2f", 0.5, 0.6768, 0.25], ["F", "4g", 0.0025, 0.2334, 0.931], ["F", "4g", 0.4927, 0.2199, 0.4203]], "relaxed_in": "r²SCAN+U (U = 3 eV on Cu)", "starting_structure": "a calculated one from the Alexandria database"}, "ground_state": {"method": "r²SCAN+U", "program": "our DFT code", "energy_above_hull_meV_per_atom": 81, "magnetic_order": "antiferromagnetic", "kind_of_order_is_decided_in_this_method": false}, "notes_on_the_results": {"notes": ["The remaining notes are on the crystal's structure and ground state.", "The crystal's relaxation began in space group Pmmn with 20 atoms in the primitive cell, and didn't keep that symmetry.", "The magnetic order is undecided, since the lowest states are too close to rank with confidence."]}, "run_times": {"this_property": ["Our DFT code, r²SCAN+U single point with Bader charges (40 atoms, 80 k-points, spin-polarised): 2.0 min on 16 vCPUs (AMD EPYC)."]}}